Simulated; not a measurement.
{"formula": "HfTiPd4Zn2", "space_group": "P4/mmm", "property": "plasma frequency and Fermi velocity", "method": {"name": "r²SCAN", "program": "The DFT code and BoltzTraP2 26.3.1", "known_error": "In our tests on 28 metals, its plasma frequencies missed the measured ones by 13% in the median and were mostly too high, most of all in the magnets Fe and FeSn, at 1.7 and 2.6 times the measured."}, "notes": ["BoltzTraP2 interpolated the bands from 990 irreducible k-points. The sums over the Fermi surface are at 300 K, without spin–orbit coupling. The plasma frequency is Drude's, unscreened. All electrons are taken to have one mean free path λ, which isn't calculated. Correlations that make electrons heavier are left out."], "caution": "The crystal's structure or ground state is in some doubt; see the notes after the results.", "structure": {"cell": {"a": 4.405, "c": 6.333}, "sites": [["Hf", "1a", 0, 0, 0], ["Ti", "1d", 0.5, 0.5, 0.5], ["Pd", "4i", 0, 0.5, 0.2592], ["Zn", "1b", 0, 0, 0.5], ["Zn", "1c", 0.5, 0.5, 0]], "relaxed_in": "r²SCAN", "starting_structure": "a calculated one from the Open Quantum Materials Database"}, "values": {"plasma_frequency_eV": 4.77, "rms_fermi_velocity_1e5_m_per_s": 4.76, "resistivity_times_mean_free_path_1e-16_ohm_m2": 10.7, "lowest_plasma_frequency_eV": 4.75, "highest_plasma_frequency_eV": 4.81, "resistivity_times_mean_free_path_along_best_axis_1e-16_ohm_m2": 10.6, "resistivity_times_mean_free_path_along_worst_axis_1e-16_ohm_m2": 10.9}, "ground_state": {"method": "r²SCAN", "program": "dft", "energy_above_hull_meV_per_atom": 29, "magnetic_order": "none"}, "notes_on_the_results": {"notes": ["The plasma frequency is 4.75 eV in the ab plane and 4.81 along c, with a root mean square of 4.77. On their own k-mesh, these sums have 0.59 states per eV and atom at the Fermi level.", "The resistivity times λ is 10.6 × 10⁻¹⁶ Ω m² in the ab plane and 10.9 along c, with a harmonic mean of 10.7.", "The remaining notes are on the crystal's structure and ground state.", "Started from a learned potential's guess instead, DFT relaxes the crystal into another form, with space group P4/mmm and 15.15 Å³ per atom, which is 25 meV per atom lower, and which the energy above the hull doesn't count."]}, "run_times": {"this_property": ["r²SCAN single point with band energies, 2 runs (8 atoms, 384 k-points): 16 s (bands at 72 k-points) and 24 s (bands at 168 k-points) on 4 vCPUs (AMD EPYC).", "r²SCAN single point with band energies, 5 runs (8 atoms, 384 k-points): from 8 s (bands at 396 k-points) to 15 s (bands at 320 k-points) on 16 vCPUs (AMD EPYC), summing to 65 s.", "BoltzTraP2, band interpolation and Boltzmann transport, 4 runs (8 atoms, 8 bands): from 4 s (72 irreducible k-points) to 10 s (990 irreducible k-points) on 4 vCPUs (AMD EPYC), summing to 24 s.", "Together these used 22 vCPU-minutes."]}}